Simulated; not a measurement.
{"formula": "KZnSb", "space_group": "P-6m2", "property": "refractive index and optical absorption", "method": {"name": "r²SCAN+rVV10 by independent particles, moved to HSE06's gap, without excitons, local fields, phonons or spin–orbit coupling", "program": "dft", "known_error": "In our tests on 54 crystals with direct gaps over 1.2 eV, it missed the refractive index measured below the gap by 3% on average, while Abbe numbers were about a quarter too high, and absorption near the edge was often only half the measured."}, "notes": ["If p, d or f levels of Sb form a band edge, spin–orbit coupling mixes them, which can shrink the spread between polarisations.", "The onsets share the error of HSE06's gap. In our tests on 150 semiconductors to which it gave 1 to 4 eV, HSE06 missed the measured gap by 0.3 eV on average, and was up to about 1 eV too narrow in ionic ones.", "The remaining notes are on the crystal's structure and ground state.", "A real form can lie above another if it is made at high pressure or temperature. DFT can also misrank two forms, as r²SCAN puts rutile above anatase, and hcp Co above bcc.", "Without spin–orbit coupling, a narrow gap in r²SCAN+rVV10 of a compound of Sb, Te, Hg or Tl can be too wide as well as too narrow.", "With spin–orbit coupling a gap in r²SCAN+rVV10 is usually too narrow, so it needn't be nearer the real one than the gap without."], "caution": "Some of these results are doubtful; see the notes after them.", "values": {"refractive_index_at_long_wavelengths": 2.91, "electronic_permittivity": 8.73, "refractive_index_at_589_nm": 3.27, "refractive_index_at_589_nm_by_polarisation": {"across c": 3.73, "along c": 2.35}, "birefringence_at_long_wavelengths": 1.074, "birefringence_at_589_nm": 1.376, "abbe_number": null, "onset_of_direct_absorption_at_1_per_μm_eV": 1.42, "onset_above_band_gap_eV": 0.18, "onset_of_direct_absorption_at_10_per_μm_eV": 1.75, "direct_absorption_at_589_nm_per_μm": 10, "efficiency_of_an_ideal_solar_cell_0.5_μm_thick_by_direct_absorption_percent": 27.5}, "structure": {"cell": {"a": 4.493, "c": 5.282}, "sites": [["K", "1a", 0, 0, 0], ["Zn", "1d", "1/3", "2/3", 0.5], ["Sb", "1f", "2/3", "1/3", 0.5]], "relaxed_in": "r²SCAN+rVV10", "starting_structure": "a calculated one from the Materials Project"}, "ground_state": {"method": "r²SCAN+rVV10", "program": "dft", "energy_above_hull_meV_per_atom": 13, "magnetic_order": "none"}, "notes_on_the_results": {"notes": ["Every transition is moved up by 0.36 eV, which makes the least direct gap 1.41 eV, as in HSE06. The band gap in HSE06 is 1.24 eV, and without phonons nothing is absorbed between the two.", "The transition across r²SCAN+rVV10's least direct gap, at Γ, is allowed: its Kane energy 2|p|²/m is 11.60 eV, as a mean over polarisations (17 across c and 0.00 along c). That is summed over the 2 transitions within about 0.03 eV of the lowest.", "Some polarisation reaches 1 per μm at 1.41 eV, and at 2.82 eV all of them do, a spread of 1.41 eV. By axis, it is first reached at 1.41 eV across c and 2.82 eV along c.", "Up to 8 eV, the mean ε₂, smoothed, has 5 peaks, of which the lowest in energy and the most prominent are 4.2 at 1.8 eV, 10 at 2.7 eV, 17 at 3.6 eV and 4.0 at 7.6 eV.", "Light of 589 nm lies above the direct gap, so the index there is the real part of a complex one, which we haven't tested and which can change fast with the wavelength. The mean index rises by 0.5940 from 656 to 486 nm, for an Abbe number of 3.8, which doesn't count, since the crystal absorbs at or near those wavelengths.", "The mean indices, the absorption, its onsets and the efficiency are from n and k averaged over the three principal polarisations, whose permittivities are the eigenvalues of the complex tensor. The electronic permittivity is the mean of those eigenvalues in the static limit, and so needn't be the mean index squared. At 589 nm the three polarisations have indices of 2.35, 3.73 and 3.73, and coefficients 4πk/λ of 0.02, 15 and 15 per μm. Where the polarisations differ much, a real film or powder can be far from their mean, depending on its grains' size and orientation.", "Sunlight (AM1.5G) offers 37.9 mA/cm² above the band gap of 1.24 eV, of which a film 500 nm thick on a mirror, with no reflection at its front, absorbs 31.7 by direct transitions. With only the radiative loss of a perfect absorber with that gap, a film's efficiency would be 27.5%.", "Spin–orbit coupling, which is left out, narrows the least direct gap by 0.21 eV, and may move the onsets by as much.", "The remaining notes are on the crystal's structure and ground state.", "The crystal lies 13 meV per atom above another structure of this formula, a measured one (COD 7221375) in space group P6_3/mmc."]}, "run_times": {"this_property": ["HSE06 single point with band energies (3 atoms, 180 k-points, bands at 4 k-points): 16 s on 16 vCPUs (AMD EPYC).", "r²SCAN+rVV10 single point with independent-particle optics, 2 runs (3 atoms, 448 k-points): 10 s (1 k-point for the optics, 6 empty bands) and 41 s (17 empty bands) on 4 vCPUs (AMD EPYC).", "Together these used 7.7 vCPU-minutes."]}}